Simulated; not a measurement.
{"formula": "SrSnS3", "space_group": "Cmcm", "property": "spin–orbit splittings at the band edges", "method": {"name": "r²SCAN with spin–orbit coupling", "program": "dft", "known_error": "In our tests on 11 semiconductors with no atom heavier than tellurium, r²SCAN's split-off energies were typically 5% under the measured ones (in Carrier and Wei, arXiv:cond-mat/0403409), while its gaps are usually too narrow, and its spin splittings have had only one test against measurement (Sakano et al., arXiv:1205.3005)."}, "notes": ["The bands, and so the gap, were made self-consistent with spin–orbit coupling, with no atom moved.", "The crystal has an inversion, which with time reversal keeps every level twofold, so no band's spins are split."], "caution": "The crystal's structure or ground state is in some doubt; see the notes after the results.", "values": {"r²SCAN_gap_without_the_coupling_eV": 0.6, "r²SCAN_gap_with_the_coupling_eV": 0.6, "valence_top_at": "Γ", "conduction_bottom_at": "Γ", "valence_spin_splitting_meV": 0, "valence_spin_splitting_coefficient_α_eV_Å": 0, "conduction_spin_splitting_meV": 0, "conduction_spin_splitting_coefficient_α_eV_Å": 0}, "structure": {"cell": {"a": 3.822, "b": 12.691, "c": 9.529}, "sites": [["Sr", "4c", 0, 0.2521, 0.25], ["Sn", "4a", 0, 0, 0], ["S", "4c", 0, 0.9288, 0.25], ["S", "8f", 0, 0.364, 0.5445]], "relaxed_in": "r²SCAN", "starting_structure": "a calculated one from the Alexandria database"}, "ground_state": {"method": "r²SCAN", "program": "dft", "energy_above_hull_meV_per_atom": 58, "magnetic_order": "none"}, "notes_on_the_results": {"notes": ["Without the coupling, neither edge is a threefold level that lies clear of the other bands, so no split-off energy is given.", "The remaining notes are on the crystal's structure and ground state.", "Another structure of this formula, one from the Materials Project in space group Pnma, lies 54 meV per atom below the crystal.", "At its size, the gap in r²SCAN is typically 20 to 40% too narrow, by our tests, and can be under half the real one."]}, "run_times": {"this_property": ["r²SCAN+SOC single point with band energies (10 atoms, 80 k-points, with a search for the band edges over many further k-points): 12 s on 16 vCPUs (AMD EPYC)."]}}